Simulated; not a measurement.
{"formula": "CsNaSe", "space_group": "P4/nmm", "property": "refractive index and optical absorption", "method": {"name": "r²SCAN+rVV10 by independent particles, moved to HSE06's gap, without excitons, local fields, phonons or spin–orbit coupling", "program": "dft", "known_error": "In our tests on 54 crystals with direct gaps over 1.2 eV, it missed the refractive index measured below the gap by 3% on average, while Abbe numbers were about a quarter too high, and absorption near the edge was often only half the measured."}, "notes": ["The onsets share the error of HSE06's gap. In our tests on 150 semiconductors to which it gave 1 to 4 eV, HSE06 missed the measured gap by 0.3 eV on average, and was up to about 1 eV too narrow in ionic ones.", "The remaining notes are on the crystal's structure and ground state.", "The gap in r²SCAN+rVV10 is typically 20 to 30% too narrow, by our tests."], "caution": "Some of these results are doubtful; see the notes after them.", "structure": {"origin_choice": 2, "cell": {"a": 4.941, "c": 8.062}, "sites": [["Cs", "2c", 0.25, 0.25, 0.3505], ["Na", "2a", 0.75, 0.25, 0], ["Se", "2c", 0.25, 0.25, 0.8045]], "relaxed_in": "r²SCAN+rVV10", "starting_structure": "a measured one from the Crystallography Open Database"}, "values": {"refractive_index_at_long_wavelengths": 1.98, "electronic_permittivity": 3.94, "refractive_index_at_589_nm": 2.08, "refractive_index_at_589_nm_by_polarisation": {"across c": 2.08, "along c": 2.09}, "birefringence_at_long_wavelengths": 0.015, "birefringence_at_589_nm": 0.015, "abbe_number": 13, "onset_of_direct_absorption_at_1_per_μm_eV": 3.25, "onset_above_band_gap_eV": 0.15, "onset_of_direct_absorption_at_10_per_μm_eV": 3.87, "direct_absorption_at_589_nm_per_μm": 0, "efficiency_of_an_ideal_solar_cell_0.5_μm_thick_by_direct_absorption_percent": 2.3}, "ground_state": {"method": "r²SCAN+rVV10", "program": "dft", "energy_above_hull_meV_per_atom": 0, "magnetic_order": "none"}, "notes_on_the_results": {"notes": ["Every transition is moved up by 0.39 eV, which makes the least direct gap 3.22 eV, as in HSE06. The band gap in HSE06 is 3.10 eV, and without phonons nothing is absorbed between the two.", "The transition across r²SCAN+rVV10's least direct gap, at Γ, is allowed: its Kane energy 2|p|²/m is 4.56 eV, as a mean over polarisations (6.8 across c and 0.00 along c). That is summed over the 2 transitions within about 0.03 eV of the lowest.", "Some polarisation reaches 1 per μm at 3.24 eV, and at 3.41 eV all of them do, a spread of 0.17 eV. By axis, it is first reached at 3.24 eV across c and 3.41 eV along c.", "Up to 10 eV, the mean ε₂, smoothed, has a peak of 7.1 at 5.8 eV.", "Sunlight (AM1.5G) offers 1.3 mA/cm² above the band gap of 3.10 eV, of which a film 500 nm thick on a mirror, with no reflection at its front, absorbs 0.9 by direct transitions. With only the radiative loss of a perfect absorber with that gap, a film's efficiency would be 2.3%.", "Spin–orbit coupling, which is left out, narrows the least direct gap by 0.13 eV, and may move the onsets by as much.", "The remaining notes are on the crystal's structure and ground state.", "Learned potentials relaxed some other structures of this formula and put them higher, and DFT didn't calculate them, so one may still be lower."]}, "run_times": {"this_property": ["HSE06 single point with band energies (6 atoms, 75 k-points, bands at 7 k-points): 17 s on 16 vCPUs (AMD EPYC).", "r²SCAN+rVV10 single point with independent-particle optics, 2 runs (6 atoms, 96 k-points): 12 s (1 k-point for the optics, 15 empty bands) and 70 s (35 empty bands) on 4 vCPUs (AMD EPYC).", "Together these used 10 vCPU-minutes."]}}